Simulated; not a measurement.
{"material": "amorphous SiO₂/largely crystalline HfO₂ with an oxide layer of 50% C and 50% Y", "family": "dipole layers between amorphous silica and largely crystalline hafnia", "design": {"dopant": "Y", "codopant": "C", "share": 50}, "added_cations_1e14_per_cm2": {"C": 3.63, "Y": 3.63}, "method": "Learned potentials made this structure. NEP89 quenched the two films, and PET-MAD relaxed them, and then, with every mass set to 25 u, melted the middle of the stack at 5000 K, held it at 3200 K for 4.5 ps, cooled it to 1400 K in 9 ps and then to 100 K, and relaxed it. r²SCAN at 500 eV (PAW, Γ point, dipole correction) then relaxed it for up to 12 steps, towards 0.12 eV/Å. Atoms tagged 0 stayed where the potentials put them, and those tagged 2 moved as one body. The undoped stacks' and crystalline oxides' values were calculated beforehand in the DFT code, with the same PAW files. A threshold shift is the vacuum step of a blank, which is the same stack with a layer of HfO₂, less this stack's. In trials with C alone, no chain of bonds joined the silica to the hafnia in 12 of 16 cells. The shift of such a cell is that of two separate faces with the oxide between them, and not of a bonded gate stack. About half of the carbon was free CO₂.", "check_against_measurements": "This method missed its check: for six elements, differences between mean shifts were 0.32 V off, where 0.25 was allowed and predicting no change gives 0.44. That supports a large change's direction, and not its size. The other quantities are unchecked. No measured shift was compared for C. Measured with Y alone, in other stacks: −0.14 V for 0.1 nm of its oxide, and −0.22 V for 0.7 nm (Zheng et al., IEEE Transactions on Electron Devices, 2022).", "limits": "There is no silicon channel, gate metal or fixed charge, and the layer was put at the interface by hand. The potentials have no explicit long-range electrostatics. PET-MAD's energies favour large dipoles more than r²SCAN's do, so it probably exaggerates differences between layers. The slab's free faces can set its gap. The melt's height is fixed by an assumed volume for each oxide, which the added thickness mostly repeats.", "note": "This is one small glass. Its step scatters from glass to glass by 0.6 to 1.2 V, depending on the layer, so only the mean of many is a prediction. A state's shares are as the DFT code divides it among the atoms, and another division would give other shares.", "zero_of_the_shifts": "The blank only adds HfO₂ to HfO₂, which should shift nothing, yet its vacuum step lies 0.26 ± 0.05 V from that of the stack with no layer, for an unknown cause. So the zero of these shifts is unsure by about that much, and those from the blank were mostly more negative than the measured ones.", "threshold_shift_of_all_cells_V": {"mean": -0.481, "standard_error": 0.088, "cells": 124, "mean_from_the_stack_with_no_layer": -0.215}, "r2SCAN": {"vacuum_step_hafnia_less_silica_eV": -0.19, "slab_gap_eV": 4.073, "highest_filled_state_shares": {"Si": 0.01, "O": 0.95, "Hf": 0.01, "Y": 0.02, "C": 0.0}, "lowest_empty_state_shares": {"Si": 0.2, "O": 0.69, "Hf": 0.01, "Y": 0.05, "C": 0.06}, "threshold_shift_V": -1.206, "largest_force_left_eV_per_angstrom": 0.095, "dopants": {"C": {"effective_coordination_number": 2.39, "oxygen_bond_angstrom": 1.217, "share_of_its_oxygens_on_Si": 0.2, "share_of_its_oxygens_on_Hf": 0.1}, "Y": {"effective_coordination_number": 4.88, "oxygen_bond_angstrom": 2.246, "share_of_its_oxygens_on_Si": 0.32, "share_of_its_oxygens_on_Hf": 0.42}}, "Si_O_Si_bridges": 43, "oxygens_on_one_Si": 9, "O_O_bonds": 0}, "structure_from_the_learned_potentials": {"cell_angstrom": [10.5, 10.5, 30.0], "elements": "Si O O Si O O O O O O O O O O Si O O O O Si O Si O Si O O O Si O O Si O Si Si O O O O O Si O O Si Si Si Si Si O O O O O O Si Si O O O Si Si Si Si O O O O O O Si Si O O O O Hf O O Hf Hf O O Hf O O O O O Hf Hf O O Hf Hf O O Hf O O O O O Hf O O O Hf Hf Hf O O Hf O O O Hf O O O O O O O O Hf O Hf Hf Hf Hf O O O O O O O O Hf Hf Hf Hf O O O Y O O O C Y O O O O O O C O O Y O O O Y C C", "tags": "1001111100110100100000001010110110011001000101000001100100111100111110012212212222211111122211212111212122211212122211221122112121112212122211111111111111111111111111", "positions_angstrom": [[5.706, 5.648, 10.006], [6.033, 1.217, 6.479], [3.886, 8.082, 8.795], [3.177, 5.336, 11.893], [1.072, 9.848, 12.078], [9.621, 6.936, 17.114], [7.936, 9.446, 10.272], [6.586, 4.405, 10.72], [4.447, 2.524, 8.206], [1.002, 2.716, 5.442], [3.831, 6.078, 13.207], [2.958, 3.759, 12.244], [8.086, 0.843, 8.165], [1.304, 7.724, 9.852], [3.244, 1.565, 8.735], [6.092, 9.52, 8.011], [1.744, 6.009, 11.692], [9.304, 9.105, 8.214], [6.905, 5.936, 6.208], [1.547, 9.244, 6.046], [5.449, 5.414, 8.458], [9.769, 4.477, 8.675], [0.288, 3.91, 7.575], [2.596, 6.413, 6.169], [9.812, 7.065, 11.723], [10.462, 9.365, 5.767], [8.989, 7.261, 14.364], [6.982, 0.121, 7.181], [0.284, 2.353, 15.449], [4.26, 5.614, 10.74], [2.14, 1.703, 6.057], [0.068, 5.36, 15.277], [6.808, 8.481, 10.869], [4.805, 9.402, 8.982], [7.857, 9.764, 6.113], [8.844, 3.37, 9.417], [5.838, 3.801, 13.358], [8.753, 5.523, 7.985], [1.642, 5.239, 5.571], [2.592, 2.211, 11.8], [5.622, 3.816, 6.306], [9.032, 7.354, 6.15], [8.516, 5.862, 6.421], [7.046, 4.254, 12.467], [4.952, 2.414, 6.655], [0.248, 0.557, 11.527], [9.152, 8.893, 6.579], [4.192, 6.049, 6.15], [2.104, 0.169, 5.505], [2.278, 7.878, 5.464], [9.487, 4.816, 5.56], [6.822, 1.636, 10.254], [9.981, 0.49, 10.116], [5.515, 5.344, 6.822], [2.284, 7.912, 8.546], [5.379, 9.248, 10.544], [2.138, 6.531, 7.724], [2.01, 1.713, 7.693], [8.8, 10.289, 9.208], [0.539, 6.566, 10.747], [9.266, 6.206, 15.676], [7.654, 2.91, 10.422], [3.814, 0.082, 8.573], [1.738, 9.137, 7.65], [0.061, 5.331, 9.819], [6.446, 8.439, 15.843], [6.567, 6.994, 10.224], [2.937, 1.964, 10.245], [8.564, 7.045, 12.823], [0.465, 4.179, 5.985], [3.65, 2.209, 5.708], [7.424, 8.177, 12.366], [7.265, 10.108, 24.491], [2.017, 3.097, 24.509], [7.161, 8.172, 20.288], [2.017, 10.101, 24.496], [4.46, 6.594, 24.558], [2.314, 8.251, 20.496], [5.889, 3.097, 23.017], [9.704, 3.101, 24.555], [7.264, 3.104, 24.485], [0.644, 10.102, 23.025], [9.706, 6.604, 24.548], [3.341, 3.266, 20.325], [6.218, 1.26, 18.646], [8.178, 3.462, 19.535], [9.75, 3.094, 17.259], [4.198, 3.28, 18.11], [6.805, 4.871, 20.3], [2.017, 6.604, 24.507], [4.46, 3.092, 24.552], [0.646, 3.103, 23.034], [10.02, 6.855, 19.046], [6.016, 8.516, 18.785], [10.029, 4.852, 22.739], [4.914, 10.164, 18.802], [2.053, 8.349, 22.545], [0.974, 10.177, 20.862], [9.115, 1.093, 19.719], [0.813, 3.098, 20.928], [7.301, 8.351, 22.54], [10.426, 10.095, 19.084], [10.028, 8.353, 22.733], [8.239, 6.286, 19.821], [2.056, 4.854, 22.552], [8.559, 8.352, 24.122], [3.309, 1.344, 24.13], [7.214, 1.483, 20.326], [3.29, 6.587, 20.289], [7.303, 4.859, 22.536], [2.44, 1.437, 20.418], [4.46, 10.094, 24.555], [5.999, 6.617, 20.956], [9.706, 10.102, 24.548], [8.556, 1.352, 24.119], [7.3, 1.352, 22.533], [7.953, 5.296, 15.939], [6.378, 10.139, 20.833], [10.028, 1.355, 22.735], [4.773, 1.345, 22.734], [3.501, 9.961, 20.294], [0.758, 6.604, 20.89], [4.778, 4.848, 22.742], [3.308, 8.344, 24.131], [2.835, 4.705, 18.223], [2.172, 4.96, 20.229], [8.556, 4.852, 24.122], [10.098, 2.939, 19.346], [5.89, 10.098, 23.022], [2.338, 0.216, 15.06], [1.1, 1.551, 18.888], [0.378, 4.87, 18.91], [2.053, 1.356, 22.545], [4.776, 8.346, 22.74], [6.097, 3.05, 20.976], [7.266, 6.603, 24.501], [7.757, 5.646, 12.753], [0.647, 6.602, 23.03], [5.895, 6.598, 23.028], [3.312, 4.845, 24.135], [2.27, 0.629, 16.948], [9.348, 0.668, 12.723], [2.997, 5.16, 15.046], [9.0, 8.705, 19.525], [7.33, 3.651, 17.046], [3.742, 9.804, 17.27], [7.117, 0.656, 13.333], [5.034, 9.055, 14.115], [9.694, 2.439, 16.034], [2.739, 9.627, 13.494], [8.54, 2.108, 15.675], [3.588, 1.41, 18.656], [3.406, 1.336, 12.861], [1.051, 8.285, 18.954], [8.149, 3.144, 12.004], [2.643, 7.356, 14.589], [5.738, 8.743, 14.997], [5.345, 3.126, 16.349], [0.499, 10.28, 17.243], [4.155, 3.065, 14.578], [0.957, 1.974, 11.813], [2.828, 2.656, 16.451], [5.83, 4.454, 18.619], [1.286, 4.306, 16.608], [8.201, 0.716, 12.994], [3.092, 6.233, 14.349]]}, "structure_after_r2SCAN": {"cell_angstrom": [10.5, 10.5, 30.0], "elements": "Si O O Si O O O O O O O O O O Si O O O O Si O Si O Si O O O Si O O Si O Si Si O O O O O Si O O Si Si Si Si Si O O O O O O Si Si O O O Si Si Si Si O O O O O O Si Si O O O O Hf O O Hf Hf O O Hf O O O O O Hf Hf O O Hf Hf O O Hf O O O O O Hf O O O Hf Hf Hf O O Hf O O O Hf O O O O O O O O Hf O Hf Hf Hf Hf O O O O O O O O Hf Hf Hf Hf O O O Y O O O C Y O O O O O O C O O Y O O O Y C C", "tags": "1001111100110100100000001010110110011001000101000001100100111100111110012212212222211111122211212111212122211212122211221122112121112212122211111111111111111111111111", "positions_angstrom": [[5.694, 5.687, 9.996], [6.033, 1.217, 6.479], [3.886, 8.082, 8.795], [3.152, 5.419, 11.843], [1.13, 9.915, 12.01], [9.677, 7.152, 16.864], [7.907, 9.474, 10.238], [6.609, 4.474, 10.692], [4.447, 2.524, 8.206], [1.002, 2.716, 5.442], [3.83, 6.268, 13.072], [2.946, 3.842, 12.205], [8.086, 0.843, 8.165], [1.295, 7.752, 9.829], [3.244, 1.565, 8.735], [6.092, 9.52, 8.011], [1.698, 6.047, 11.666], [9.304, 9.105, 8.214], [6.905, 5.936, 6.208], [1.547, 9.244, 6.046], [5.449, 5.414, 8.458], [9.769, 4.477, 8.675], [0.288, 3.91, 7.575], [2.596, 6.413, 6.169], [9.774, 7.186, 11.607], [10.462, 9.365, 5.767], [8.983, 7.51, 14.226], [6.982, 0.121, 7.181], [0.258, 2.651, 15.158], [4.228, 5.642, 10.675], [2.14, 1.703, 6.057], [0.04, 5.573, 14.972], [6.766, 8.536, 10.84], [4.805, 9.402, 8.982], [7.857, 9.764, 6.113], [8.853, 3.37, 9.412], [5.818, 3.97, 13.287], [8.753, 5.523, 7.985], [1.642, 5.239, 5.571], [2.592, 2.288, 11.755], [5.622, 3.816, 6.306], [9.032, 7.354, 6.15], [8.516, 5.862, 6.421], [7.073, 4.357, 12.443], [4.952, 2.414, 6.655], [0.266, 0.618, 11.518], [9.152, 8.893, 6.579], [4.192, 6.049, 6.15], [2.104, 0.169, 5.505], [2.278, 7.878, 5.464], [9.487, 4.816, 5.56], [6.801, 1.696, 10.233], [9.964, 0.52, 10.124], [5.515, 5.344, 6.822], [2.284, 7.912, 8.546], [5.342, 9.302, 10.543], [2.138, 6.531, 7.724], [2.01, 1.713, 7.693], [8.808, 10.302, 9.207], [0.512, 6.608, 10.711], [9.264, 6.409, 15.468], [7.644, 2.957, 10.421], [3.814, 0.082, 8.573], [1.738, 9.137, 7.65], [0.056, 5.353, 9.799], [6.595, 8.73, 15.635], [6.523, 7.054, 10.186], [2.888, 2.036, 10.198], [8.552, 7.17, 12.728], [0.465, 4.179, 5.985], [3.65, 2.209, 5.708], [7.359, 8.252, 12.326], [7.222, 10.422, 24.174], [1.974, 3.41, 24.191], [7.104, 8.479, 19.968], [1.974, 10.415, 24.179], [4.417, 6.907, 24.24], [2.282, 8.562, 20.19], [5.846, 3.411, 22.7], [9.661, 3.414, 24.237], [7.221, 3.418, 24.167], [0.601, 10.416, 22.707], [9.663, 6.918, 24.231], [3.296, 3.579, 20.023], [6.243, 1.563, 18.314], [8.143, 3.761, 19.231], [9.701, 3.339, 16.974], [4.148, 3.605, 17.888], [6.772, 5.186, 20.011], [1.974, 6.918, 24.19], [4.417, 3.405, 24.235], [0.603, 3.417, 22.716], [9.992, 7.14, 18.802], [5.988, 8.826, 18.445], [9.986, 5.165, 22.422], [4.911, 10.486, 18.484], [2.01, 8.663, 22.228], [0.938, 10.501, 20.544], [9.084, 1.393, 19.432], [0.777, 3.389, 20.616], [7.258, 8.665, 22.222], [10.358, 10.376, 18.788], [9.985, 8.667, 22.416], [8.203, 6.588, 19.541], [2.013, 5.168, 22.234], [8.516, 8.666, 23.804], [3.266, 1.658, 23.813], [7.185, 1.794, 20.026], [3.239, 6.895, 19.999], [7.26, 5.173, 22.218], [2.4, 1.727, 20.125], [4.417, 10.408, 24.238], [5.948, 6.93, 20.629], [9.663, 10.416, 24.23], [8.513, 1.666, 23.801], [7.257, 1.666, 22.216], [7.952, 5.51, 15.746], [6.314, 10.453, 20.499], [9.985, 1.669, 22.417], [4.73, 1.659, 22.416], [3.464, 10.24, 19.959], [0.71, 6.898, 20.579], [4.735, 5.162, 22.425], [3.266, 8.657, 23.813], [2.805, 5.046, 17.95], [2.124, 5.267, 19.941], [8.513, 5.165, 23.805], [10.062, 3.218, 19.048], [5.848, 10.411, 22.705], [2.205, 0.593, 14.822], [1.082, 1.85, 18.568], [0.337, 5.144, 18.624], [2.01, 1.67, 22.228], [4.734, 8.659, 22.422], [6.054, 3.353, 20.651], [7.223, 6.917, 24.184], [7.82, 5.735, 12.677], [0.604, 6.916, 22.713], [5.852, 6.912, 22.71], [3.269, 5.159, 23.818], [2.21, 0.938, 16.721], [9.403, 0.719, 12.751], [2.995, 5.354, 14.898], [8.941, 8.993, 19.201], [7.289, 3.849, 16.838], [3.753, 10.152, 16.921], [7.164, 0.81, 13.343], [5.079, 9.385, 14.006], [9.667, 2.709, 15.74], [2.757, 9.788, 13.478], [8.517, 2.362, 15.372], [3.593, 1.708, 18.409], [3.49, 1.422, 12.738], [1.005, 8.591, 18.665], [8.142, 3.208, 11.991], [2.764, 7.574, 14.519], [5.829, 9.049, 14.846], [5.309, 3.32, 16.151], [0.434, 10.567, 16.95], [4.105, 3.154, 14.434], [0.96, 2.045, 11.797], [2.767, 2.946, 16.254], [5.79, 4.764, 18.333], [1.238, 4.598, 16.377], [8.257, 0.826, 13.026], [3.14, 6.431, 14.237]]}, "run_times": ["melt and quench of 2 cells with the learned potential PET-MAD, 64 runs (166 atoms): 2,106 to 6,745 s each on 4 vCPUs (AMD EPYC, Intel Xeon).", "r²SCAN relaxation, 125 runs (166 atoms): 161 to 999 s each on 16 vCPUs (AMD EPYC, Intel Xeon).", "HSE06 single point, 4 runs (166 atoms): 435 to 1,223 s each on 16 vCPUs (AMD EPYC, Intel Xeon)."]}